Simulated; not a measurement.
{"title": "The residual resistivity of amorphous Cu80P20", "composition, at.%": {"Cu": 80.0, "P": 20.0}, "series": ["The residual resistivity of amorphous Cu–P"], "method": "The Kubo–Greenwood formula, summed by our own script on the levels and velocities of plane-wave PAW DFT in VASP 6.6.1, in r²SCAN, PBEsol and LDA, all on structures that PBEsol relaxed at 400 eV on 2×2×2 k-points. Each method has one self-consistent run on each cell, on 8 other inequivalent k-points, at 400 eV, with a Gaussian smearing of 0.1 eV and the PBE PAW datasets P and Cu. The runs have no spin, and no moments were tried. A periodic cell conducts perfectly by itself, so each one's conductivity, as a mean over directions, was summed with an added scattering rate η of 0.1 to 0.5 eV (a Lorentzian's half width), and fitted to 1/(ρ + aη) + cη. The result is the cells' mean ρ, and the extrapolation is our own. The atoms are at rest, so it leaves out phonons, as well as grain boundaries, surfaces, spin–orbit coupling and localisation beyond the cell.", "structures found by": "Three glasses of 140 atoms in a cube were quenched on the learned potential PET-MAD-XS, which has no spin, with every mass set to 40 u. Each random packing was held at 2400 K for 4 ps, cooled to 720 K at a fixed volume, in 20 ps, and then further at zero pressure. The learned potential PET-MAD relaxed its atoms, and PBEsol then relaxed those and its volume. That is a far faster quench than any real one, and a deposited film may be less dense, differently ordered, partly crystalline or of several phases.", "our tests": "We haven't tested the size of the glass's cell, or the speed of its quench.", "lab check": "This method missed its lab check on glasses. r²SCAN (or PBEsol, for one with moments) was off by a factor of 1.5 on average, where our limit for passing is 1.35, against the measured resistivities of 14 amorphous alloys of transition metals with Si, Al or N. It was too low for 12 of them, and sevenfold too low for the richest in Si. It also put two of Ti with Si in the wrong order, among three pairs that differ only in composition. All were of two elements, only one had N, and none had Cu, Ru, Rh, Ir, B, C, O or two transition metals.", "results": {"r²SCAN": {"the residual resistivity, in µΩ·cm": 157, "the same from each cell alone, µΩ·cm": [169, 156, 147], "the same from η of 0.2 to 0.6 eV, µΩ·cm": 160, "states at the Fermi level, per eV and atom": 0.26}, "PBEsol": {"the residual resistivity, in µΩ·cm": 141, "the same from each cell alone, µΩ·cm": [148, 141, 136], "the same from η of 0.2 to 0.6 eV, µΩ·cm": 144, "states at the Fermi level, per eV and atom": 0.28}, "LDA": {"the residual resistivity, in µΩ·cm": 141, "the same from each cell alone, µΩ·cm": [148, 141, 135], "the same from η of 0.2 to 0.6 eV, µΩ·cm": 144, "states at the Fermi level, per eV and atom": 0.28}}, "the methods' range, as % of their mean": 11, "each element's rough share of the states at the Fermi level within the atoms' spheres, in r²SCAN, %": {"Cu": 83, "P": 17}, "the relaxed cells, in PBEsol": {"density, g/cm³": 7.76, "shortest and typical distance from an atom of the first element to the nearest of the second, Å": {"P–P": [2.8, 3.55], "P–Cu": [2.19, 2.26], "Cu–Cu": [2.33, 2.45]}}, "the first cell": {"vectors, Å": [[11.938, 0.0, 0.0], [0.0, 11.938, 0.0], [0.0, 0.0, 11.938]], "atoms, Å": [["P", 7.33, 0.13, 6.58], ["P", 4.71, 9.07, 4.5], ["P", 7.97, 5.72, 0.11], ["P", 4.98, 0.3, 10.81], ["P", 7.36, 11.64, 3.29], ["P", 4.32, 1.21, 4.17], ["P", 9.89, 2.87, 1.65], ["P", 2.4, 3.15, 0.95], ["P", 2.92, 10.93, 7.03], ["P", 2.58, 6.33, 5.81], ["P", 11.51, 5.1, 10.68], ["P", 9.56, 8.67, 10.16], ["P", 7.61, 5.11, 8.22], ["P", 1.48, 7.94, 8.98], ["P", 7.52, 10.02, 1.01], ["P", 0.53, 11.53, 11.39], ["P", 8.92, 7.88, 3.57], ["P", 10.63, 6.39, 6.84], ["P", 4.31, 6.79, 0.5], ["P", 8.66, 1.2, 10.68], ["P", 5.29, 8.42, 8.72], ["P", 4.25, 2.53, 7.25], ["P", 0.74, 9.59, 5.25], ["P", 11.22, 10.94, 7.75], ["P", 0.47, 6.64, 3.11], ["P", 10.1, 2.93, 7.66], ["P", 7.39, 3.79, 4.72], ["P", 0.48, 3.08, 4.19], ["Cu", 6.21, 1.38, 8.14], ["Cu", 0.37, 8.48, 1.5], ["Cu", 4.78, 7.12, 5.72], ["Cu", 11.54, 1.24, 7.96], ["Cu", 10.6, 9.19, 6.12], ["Cu", 5.06, 9.92, 10.44], ["Cu", 6.1, 2.8, 1.2], ["Cu", 7.04, 11.66, 9.78], ["Cu", 3.67, 5.63, 3.94], ["Cu", 3.45, 7.37, 10.24], ["Cu", 9.23, 11.5, 1.87], ["Cu", 3.18, 0.1, 2.55], ["Cu", 10.56, 7.21, 11.61], ["Cu", 11.11, 8.75, 3.64], ["Cu", 1.7, 9.74, 10.56], ["Cu", 11.56, 9.26, 9.13], ["Cu", 8.19, 9.77, 6.54], ["Cu", 2.28, 4.13, 5.31], ["Cu", 2.64, 1.62, 5.81], ["Cu", 9.87, 4.89, 8.84], ["Cu", 9.57, 3.16, 4.02], ["Cu", 6.73, 8.01, 7.02], ["Cu", 0.3, 5.86, 0.88], ["Cu", 7.52, 6.92, 2.08], ["Cu", 5.63, 6.23, 8.31], ["Cu", 0.12, 3.3, 0.4], ["Cu", 6.12, 5.42, 3.64], ["Cu", 4.84, 0.34, 6.33], ["Cu", 8.91, 5.6, 4.04], ["Cu", 8.87, 10.76, 11.28], ["Cu", 4.44, 3.69, 11.66], ["Cu", 2.15, 3.38, 10.54], ["Cu", 10.64, 1.05, 0.26], ["Cu", 6.79, 7.87, 4.46], ["Cu", 6.08, 10.48, 7.83], ["Cu", 6.31, 10.52, 5.2], ["Cu", 5.77, 3.76, 8.47], ["Cu", 0.33, 7.24, 5.39], ["Cu", 3.97, 1.49, 0.66], ["Cu", 11.18, 11.16, 4.22], ["Cu", 8.91, 10.06, 4.17], ["Cu", 3.22, 6.56, 7.94], ["Cu", 7.98, 1.72, 2.26], ["Cu", 2.6, 5.37, 0.02], ["Cu", 0.24, 3.62, 8.9], ["Cu", 9.34, 8.03, 8.01], ["Cu", 10.23, 6.77, 2.12], ["Cu", 11.19, 9.64, 11.58], ["Cu", 6.53, 4.68, 10.59], ["Cu", 3.29, 9.43, 8.67], ["Cu", 8.1, 3.08, 9.23], ["Cu", 9.71, 9.13, 1.58], ["Cu", 8.21, 6.61, 9.82], ["Cu", 10.0, 4.83, 0.5], ["Cu", 11.32, 6.8, 9.05], ["Cu", 3.32, 10.98, 4.78], ["Cu", 4.91, 3.42, 4.52], ["Cu", 4.2, 4.08, 2.18], ["Cu", 8.84, 0.95, 8.32], ["Cu", 10.34, 2.92, 10.44], ["Cu", 8.1, 8.05, 11.85], ["Cu", 0.6, 2.98, 6.58], ["Cu", 2.58, 3.99, 8.02], ["Cu", 2.13, 8.51, 6.73], ["Cu", 11.12, 1.5, 5.29], ["Cu", 6.83, 5.68, 6.06], ["Cu", 6.12, 9.8, 2.81], ["Cu", 11.27, 4.83, 5.2], ["Cu", 5.59, 0.69, 2.35], ["Cu", 1.2, 7.52, 11.34], ["Cu", 0.52, 1.6, 10.36], ["Cu", 10.65, 11.91, 9.94], ["Cu", 7.91, 4.23, 2.28], ["Cu", 1.29, 1.13, 1.16], ["Cu", 3.32, 8.83, 0.21], ["Cu", 3.62, 9.53, 2.51], ["Cu", 7.03, 0.36, 0.33], ["Cu", 5.88, 7.16, 10.67], ["Cu", 4.44, 4.79, 6.55], ["Cu", 9.11, 10.48, 8.68], ["Cu", 1.41, 10.21, 3.23], ["Cu", 9.06, 4.62, 6.34], ["Cu", 8.84, 7.37, 5.78], ["Cu", 2.68, 2.6, 3.39], ["Cu", 2.65, 0.32, 10.76], ["Cu", 6.63, 1.51, 4.66], ["Cu", 1.74, 4.71, 2.56], ["Cu", 5.93, 5.32, 1.09], ["Cu", 4.11, 2.25, 9.62], ["Cu", 8.59, 2.12, 6.09], ["Cu", 0.84, 5.5, 7.14], ["Cu", 8.22, 3.15, 11.92], ["Cu", 2.07, 1.69, 8.33], ["Cu", 11.08, 1.29, 2.71], ["Cu", 2.45, 7.09, 1.92], ["Cu", 1.33, 11.37, 8.77], ["Cu", 4.08, 11.83, 8.73], ["Cu", 9.71, 11.65, 6.28], ["Cu", 4.95, 7.4, 2.72], ["Cu", 11.59, 10.99, 1.7], ["Cu", 1.57, 5.65, 9.64], ["Cu", 11.18, 4.54, 2.74], ["Cu", 9.16, 0.67, 4.15], ["Cu", 2.58, 8.09, 4.25], ["Cu", 2.03, 10.67, 0.93], ["Cu", 5.74, 8.67, 0.67], ["Cu", 0.9, 11.81, 6.25], ["Cu", 6.3, 2.18, 10.66], ["Cu", 7.33, 9.07, 9.59], ["Cu", 4.04, 5.01, 9.74], ["Cu", 4.57, 10.97, 0.73], ["Cu", 1.2, 0.71, 3.88]]}, "run_times": ["melting and quenching, on the learned potential PET-MAD-XS, 3 runs (140 atoms): 1,196 to 1,583 s each on 4 vCPUs (AMD EPYC).", "relaxations with the learned potential PET-MAD, and not DFT, 3 runs (140 atoms): 34 to 83 s each on 4 vCPUs (AMD EPYC).", "PBEsol relaxation, in VASP, 6 runs (140 atoms): 388 to 3,915 s each on 32 vCPUs (AMD EPYC, Intel Xeon).", "r²SCAN single point with optical matrix elements, in VASP, 3 runs (140 atoms): 939 to 2,057 s each on 32 vCPUs (AMD EPYC, Intel Xeon).", "PBEsol single point with optical matrix elements, in VASP, 3 runs (140 atoms): 647 to 1,448 s each on 32 vCPUs (AMD EPYC, Intel Xeon).", "LDA single point with optical matrix elements, in VASP, 3 runs (140 atoms): 706 to 2,102 s each on 32 vCPUs (AMD EPYC)."]}